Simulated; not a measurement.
{"formula": "Li3NdSb2", "space_group": "P-3m1", "property": "Seebeck coefficient against doping and temperature", "of": {"carriers": "electrons"}, "method": {"name": "Boltzmann equation at a constant relaxation time, on r²SCAN's bands with spin–orbit coupling", "program": "VASP 6.6.1 and BoltzTraP2 26.3.1", "known_error": "In our tests on six undoped semimetals at 300 K, it had the wrong sign in four, and missed the measured coefficients by 9 to 177 μV/K. In later tests with our DFT code on ScAs and WSi₂, whose bands overlap by over 1 eV, it had the right signs, and missed their small coefficients by up to 7 μV/K. Our only test on a doped crystal whose bands overlap by over 0.1 eV in r²SCAN was Cu₃SbSe₄, which is really a semiconductor, and there it missed measured coefficients by up to 340 μV/K."}, "notes": ["The bands are VASP's, with its own PAW files, since our DFT code can't give spin–orbit coupling with the PAW files that we made to hold 4f in the core. So their gap without the coupling can differ from the ground state's.", "BoltzTraP2 interpolated the bands from 468 k-points that symmetry leaves distinct, and misses further points near the edges by about 1 meV.", "Each mass is that of one parabolic band with as many electrons and the same conductivity or Seebeck coefficient. Those are of the electrons alone, and count the undoped crystal's own among them.", "The values without an axis are for grains of all orientations side by side.", "While one sign of carrier conducts, the coefficient depends on how the relaxation time changes with energy, and not on its length. The second set of values has scattering in proportion to the density of states, which in doped crystals missed measurements by more, nearly always falling short, and sometimes had the wrong sign. Among undoped semimetals it had the measured sign in CoSi, NbP, NbAs, TaAs and ScAs, but on r²SCAN's bands not in Fe₂VAl.", "Doping only moves the Fermi level in the static crystal's bands, which is crude at 10²¹ per cm³. Phonon drag and polarons are left out, and whether the crystal can be so doped or so heated isn't calculated.", "The remaining notes are on the crystal's structure and ground state.", "Nd is calculated as trivalent, with its 4f electrons held in the core, so their moment and levels are left out. Its PAW file is pslibrary's, regenerated with an added f projector that was set by agreement with VASP.", "The ground state's values with spin–orbit coupling are our DFT code's without it, plus the changes that VASP finds in r²SCAN, since our DFT code can't add it with our PAW files that hold 4f electrons in the core."], "caution": "Some of these results are doubtful; see the notes after them.", "structure": {"cell": {"a": 4.592, "c": 7.353}, "sites": [["Li", "1a", 0, 0, 0], ["Li", "2d", "1/3", "2/3", 0.1451], ["Nd", "1b", 0, 0, 0.5], ["Sb", "2d", "1/3", "2/3", 0.7556]], "relaxed_in": "r²SCAN", "starting_structure": "a calculated one from the Materials Project"}, "values": {"net_doping_per_cm3": [1e+18, 1e+19, 1e+20, 1e+21], "seebeck_coefficient_microvolt_per_K": {"300 K": [-39, -46, -67, -38], "600 K": [-37, -45, -92, -72], "900 K": [-31, -38, -87, -101]}, "seebeck_coefficient_with_scattering_by_density_of_states_microvolt_per_K": {"300 K": [34, 28, -17, 0], "600 K": [36, 34, 9, -15], "900 K": [36, 36, 23, -26]}, "seebeck_coefficient_by_axis_microvolt_per_K": {"a": {"300 K": [-86, -90, -85, -42], "600 K": [-89, -97, -128, -80], "900 K": [-81, -88, -133, -110]}, "c": {"300 K": [15, 10, -22, -12], "600 K": [33, 29, -10, -28], "900 K": [49, 46, 17, -39]}}, "conductivity_over_relaxation_time_1e18_per_ohm_m_s": {"300 K": [7.2, 7.4, 12, 61], "600 K": [10, 10, 13, 60], "900 K": [14, 14, 16, 59]}, "conductivity_over_relaxation_time_by_axis_1e18_per_ohm_m_s": {"a": {"300 K": [5.8, 6.2, 12, 78], "600 K": [8.6, 9.0, 14, 77], "900 K": [13, 13, 17, 76]}, "c": {"300 K": [9.9, 9.8, 10, 27], "600 K": [13, 13, 12, 25], "900 K": [16, 16, 15, 23]}}, "undoped_seebeck_coefficient_microvolt_per_K": {"300 K": -38, "600 K": -36, "900 K": -31}, "undoped_seebeck_coefficient_with_scattering_by_density_of_states_microvolt_per_K": {"300 K": 35, "600 K": 36, "900 K": 37}, "undoped_seebeck_coefficient_by_axis_microvolt_per_K": {"a": {"300 K": -85, "600 K": -88, "900 K": -80}, "c": {"300 K": 16, "600 K": 34, "900 K": 49}}, "undoped_conductivity_over_relaxation_time_1e18_per_ohm_m_s": {"300 K": 7.1, "600 K": 10, "900 K": 14}, "undoped_conductivity_over_relaxation_time_by_axis_1e18_per_ohm_m_s": {"a": {"300 K": 5.7, "600 K": 8.6, "900 K": 13}, "c": {"300 K": 10, "600 K": 13, "900 K": 16}}, "undoped_carriers_of_each_sign_per_cm3": {"300 K": 3.4e+19, "600 K": 5.5e+19, "900 K": 8.7e+19}, "fermi_level_above_the_conduction_band_bottom_eV": {"300 K": [0.03, 0.04, 0.1, 0.33], "600 K": [0.02, 0.02, 0.08, 0.32], "900 K": [0.0, 0.0, 0.05, 0.3]}, "conductivity_mass_in_electron_masses": {"300 K": [0.29, 0.29, 0.31, 0.46], "600 K": [0.33, 0.33, 0.35, 0.47], "900 K": [0.38, 0.38, 0.39, 0.49]}, "seebeck_mass_in_electron_masses": {"300 K": [0.79, 0.79, 0.81, 1.3], "600 K": [0.85, 0.86, 0.88, 1.3], "900 K": [0.96, 0.96, 0.99, 1.3]}, "highest_power_factor_over_relaxation_time_1e10_W_per_m_K2_s": {"300 K": 8.6, "600 K": 31, "900 K": 59}, "doping_at_that_power_factor_per_cm3": {"300 K": 1e+21, "600 K": 1e+21, "900 K": 1e+21}, "seebeck_coefficient_at_that_power_factor_microvolt_per_K": {"300 K": -38, "600 K": -72, "900 K": -101}, "with_a_coefficient_of_at_least_100_microvolt_per_K": {"highest_power_factor_over_relaxation_time_1e10_W_per_m_K2_s": {"600 K": 22}, "doping_at_that_power_factor_per_cm3": {"600 K": 3e+20}, "seebeck_coefficient_at_that_power_factor_microvolt_per_K": {"600 K": -100}}, "overlap_of_these_bands_eV": 0.17}, "ground_state": {"method": "r²SCAN", "program": "our DFT code", "energy_above_hull_meV_per_atom": 0, "magnetic_order_without_4f_moments": "none"}, "notes_on_the_results": {"notes": ["The undoped crystal's own electrons and holes change the coefficient by 10 μV/K or more up to 10²⁰ per cm³ at 300 K, up to 10²⁰ at 600 K and up to 10²⁰ at 900 K, and the second set's often at heavier doping and lower temperature too. Those values hang on the overlap, and on giving electrons and holes the same relaxation time. r²SCAN can close a real gap. In our DFT code and without spin–orbit coupling, HSE06 gives these bands a gap of 0.07 eV.", "The bands have an overlap of 0.17 eV, against a gap or overlap of under 0.05 eV without spin–orbit coupling. A narrow gap or an overlap can change much with the method, and these results with it. The 4f electrons of Nd are held in the core. That leaves out their moments, which would scatter the carriers, and their levels, which may lie in the gap and trap them.", "Within 0.3 eV of their bottom, the conduction bands have minima at L (3 valleys). Valleys with a barrier of under 15 meV between them count as one.", "If the real crystal has a gap, even HSE06 may leave it too narrow or closed, since the structure was relaxed without one, which can move the bonds that set it.", "The undoped values hang on the overlap, and the coefficient above all on the assumption that electrons and holes have the same relaxation time. At 300, 600 and 900 K the two sets disagree even in its sign, so the bands alone don't settle it.", "The highest power factor is sought among the dopings of 10¹⁷ to 10²¹ per cm³ that give the coefficient the carriers' own sign, and leave the Fermi level within 0.5 eV of the overlap. At 300, 600 and 900 K it is still rising at one of those limits. At 300 and 600 K its coefficient is under 100 μV/K in size, so the carriers' own conduction of heat would leave a poor thermoelectric.", "The remaining notes are on the crystal's structure and ground state.", "The ground state's bands, in r²SCAN, touch or overlap only slightly, and that functional can close a real gap."]}, "run_times": {"this_property": ["VASP, r²SCAN single point, 3 runs (6 atoms): from 42 s (48 k-points, light settings) to 2.9 min (450 k-points) on 4 vCPUs (AMD EPYC), summing to 5.3 min.", "VASP, r²SCAN single point with band energies (6 atoms, 240 k-points, bands at 516 k-points): 4.3 min on 16 vCPUs (Intel Xeon).", "VASP, r²SCAN+SOC single point with band energies, 4 runs (6 atoms, 196 k-points): from 12 min (bands at 40 k-points) to 31 min (bands at 250 k-points) on 16 vCPUs, summing to 69 min.", "BoltzTraP2, band interpolation and Boltzmann transport (6 atoms, 12 bands, 468 irreducible k-points): 42 s on 4 vCPUs (AMD EPYC).", "BoltzTraP2, band interpolation and search for valleys (6 atoms, 12 bands, 468 irreducible k-points): 37 s on 4 vCPUs (AMD EPYC).", "Together these used 20 vCPU-hours."]}}